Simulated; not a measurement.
{"formula": "Mg2NbRh4In", "space_group": "P4/mmm", "property": "electric field gradients and quadrupole couplings", "method": {"name": "r²SCAN", "program": "dft", "known_error": "In our tests on 74 crystals, 83 quadrupole couplings of various elements lay typically 10% from the measured ones, and within 25% four times in five, though small ones can be far off."}, "notes": ["The gradients are for atoms at rest. Vzz is the tensor's principal value of largest size. A coupling is the size of eQVzz/h, for the isotope's tabulated quadrupole moment Q (Stone, IAEA, INDC(NDS)-0833, 2021). A site's number counts its element's sites in the structure's order.", "Spin–orbit coupling is left out, which can move the gradients at and beside In. In our tests it moved some heavy elements' by next to nothing, and Bi's in Bi₂Se₃ by over half."], "caution": "Some of these results are doubtful; see the notes after them.", "values": {"sites": {"Mg1": {"Vzz_1e21_V_per_m2": -0.28, "asymmetry": 0.0, "isotope": "25Mg", "quadrupole_coupling_size_MHz": 1.34, "highest_NQR_line_MHz": 0.401}, "Mg2": {"Vzz_1e21_V_per_m2": 0.5, "asymmetry": 0.0, "isotope": "25Mg", "quadrupole_coupling_size_MHz": 2.4, "highest_NQR_line_MHz": 0.719}, "Nb": {"Vzz_1e21_V_per_m2": 1.02, "asymmetry": 0.0, "isotope": "93Nb", "quadrupole_coupling_size_MHz": 7.87, "highest_NQR_line_MHz": 1.31}, "Rh": {"Vzz_1e21_V_per_m2": -4.15, "asymmetry": 0.97}, "In": {"Vzz_1e21_V_per_m2": -0.72, "asymmetry": 0.0, "Vzz_axis": "along c", "isotope": "115In", "quadrupole_coupling_size_MHz": 13.5, "highest_NQR_line_MHz": 2.25}}}, "structure": {"cell": {"a": 4.378, "c": 6.426}, "sites": [["Mg", "1a", 0, 0, 0], ["Mg", "1d", 0.5, 0.5, 0.5], ["Nb", "1b", 0, 0, 0.5], ["Rh", "4i", 0, 0.5, 0.2593], ["In", "1c", 0.5, 0.5, 0]], "relaxed_in": "r²SCAN", "starting_structure": "a guess, made by putting other elements into another crystal's structure, and relaxing or resizing it with learned potentials"}, "ground_state": {"method": "r²SCAN", "program": "dft", "energy_above_hull_meV_per_atom": 0, "magnetic_order": "none"}, "notes_on_the_results": {"notes": ["By Löwdin's projections, In's p orbital along the axis of Vzz holds 0.87 electrons, and the two across it 0.89 each on average. These counts move charge from anions to cations, so they compare only between sites with like neighbours, and to about 0.03 electron. In our tests an imbalance of under 0.2 electron followed the gradient poorly.", "At Mg1, Mg2, Nb and Rh, a coarser mesh of k-points may change the gradient by up to a quarter, or by 0.04 × 10²¹ V/m² where it is small.", "Where the asymmetry is near 1, Vzz's sign and axis say little."]}, "run_times": {"this_property": ["r²SCAN single point with electric field gradients (8 atoms, 3,042 k-points): 12 s on 16 vCPUs (AMD EPYC).", "r²SCAN single point with electric field gradients (8 atoms, 1,536 k-points): 23 s on 4 vCPUs (AMD EPYC).", "r²SCAN single point (8 atoms, 720 k-points): 14 s on 4 vCPUs (AMD EPYC).", "Together these used 5.7 vCPU-minutes."]}}